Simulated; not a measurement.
{"formula": "CaYCuTeSe2", "space_group": "Cmcm", "property": "point defect", "of": {"defect": "Sm on Ca's site"}, "method": {"name": "HSE06 supercell at one k-point, with the atoms held where r²SCAN+rVV10 left them after a search in PBEsol, and corrected for its size, with the 4f electrons of Sm held in the core, as many as Sm³⁺ has", "program": "VASP 6.6.1, with our DFT code for the band gap and the permittivities, and pydefect 0.10.1 for the correction", "known_error": "This sort of defect wasn't checked systematically, but donors' levels deeper than 0.1 eV were 0.3 eV from measured ones on average, and anion vacancies' 0.5 eV; any level at which the 4f shell of Sm gains or loses an electron is missing, and so is any charge that needs one."}, "notes": ["Charges from +1 to −1 were calculated, in a supercell of 60 atoms whose images lie 11.1 Å apart. There, at one mean-value k-point, away from Γ, VASP relaxed ten defect structures with PBEsol, and then, with r²SCAN+rVV10, the best at each charge that the defect held. A relaxation stops, often at its first step in the second functional, once it is predicted to gain under 4 meV more in the first or 8 meV in the second, and that gain is counted. One that runs out of steps may have up to 50 meV left. The size correction (after Kumagai and Oba) uses a static permittivity of 13.1 to 17.3 by axis.", "Only the nearest neighbours are listed, so longer bonds may be left out.", "A shallow level's depth isn't the hybrid's own, since the model takes its mass and permittivity from the study in r²SCAN.", "The remaining notes are on the crystal's structure and ground state.", "r²SCAN+rVV10 puts Cu's and Ag's filled d levels too high, so such a compound's gap is typically 0.6 to 1.1 eV too narrow, and can close."], "caution": "Some of these results are doubtful; see the notes after them.", "structure": {"cell": {"a": 4.034, "b": 13.549, "c": 11.07}, "sites": [["Ca", "4c", 0, 0.2187, 0.25], ["Y", "4a", 0, 0, 0], ["Cu", "4c", 0, 0.5242, 0.25], ["Te", "4c", 0, 0.9013, 0.25], ["Se", "8f", 0, 0.3648, 0.5766]], "relaxed_in": "r²SCAN+rVV10", "starting_structure": "a calculated one from the Open Quantum Materials Database"}, "values": {"host_band_gap_eV": 1.47, "stable_charges": [1, 0], "transition_levels": [{"charges": "+1/0", "above_valence_band_eV": 1.42, "below_conduction_band_eV": 0.04, "kind": "shallow donor"}]}, "ground_state": {"method": "r²SCAN+rVV10", "program": "our DFT code", "energy_above_hull_meV_per_atom": 41, "magnetic_order": "none"}, "notes_on_the_results": {"notes": ["VASP then ran HSE06 on three of the defect's structures and on the perfect cell, with the atoms held. Those are the states that were stable in r²SCAN or might become so, and the hybrid hasn't tested any other charge. The valence-band top is the perfect cell's highest level, moved by r²SCAN's step from its k-point to the true top, and the gap of 1.5 eV is HSE06's by our DFT code. These values leave out spin–orbit coupling, which narrows the ground state's gap by 0.07 eV.", "As the Fermi level rises through the gap, the defect's charge goes from +1 to 0. (+1/0) is shallow: no deeper state of its electron was found, and a hydrogen-like model with a calculated band mass of 0.77 free-electron masses binds it by roughly 0.045 eV. No negative state was found to be stable in the gap (though the crossing (+1/−1) lies only 0.10 eV inside the conduction band).", "Counting from the valence-band top, the study from r²SCAN+rVV10's energies, in the same gap, has (+1/0) shallow, about 0.045 eV from the conduction-band bottom by a hydrogen-like model.", "At a charge of +1, it has 4 Se at 2.97 Å, 2 Te at 3.16 Å and 2 Cu at 3.29 Å, where Ca had 4 Se at 3.01 Å, 2 Te at 3.19 Å and 2 Cu at 3.32 Å.", "The 4f electrons of Sm are held in the core, so any band edge, level or trapping that they would bring is left out. At a charge of −1 the extra electrons spread widely from each of the search's usual starting structures that settled in PBEsol, whose conduction band lies too low. So four distorted starting structures were relaxed again at a k-point where that band lies 0.32 eV higher. None gave a settled structure with those electrons localised in the gap. A DX centre isn't ruled out."]}, "run_times": {"this_property": ["Our DFT code, r²SCAN single point, 2 runs (12 atoms): 12 s (40 k-points) and 36 s (144 k-points) on 4 vCPUs (AMD EPYC).", "Our DFT code, r²SCAN single point with band energies, 2 runs (12 atoms, 40 k-points): 16 s (bands at 4 k-points) and 27 s (bands at 52 k-points) on 4 vCPUs (AMD EPYC).", "Our DFT code, HSE06 single point with band energies (12 atoms, 81 k-points, bands at 1 k-point): 2.6 min on 16 vCPUs (AMD EPYC).", "Our DFT code, r²SCAN single point with band energies (12 atoms, 96 k-points, bands at 4 k-points): 21 s on 4 vCPUs (Intel Xeon).", "Our DFT code, r²SCAN DFPT Γ-point phonons, permittivity and Born charges with their ground state (12 atoms, 96 k-points, further k-points of its own for the field's response): 2.7 min on 16 vCPUs (Intel Xeon).", "pydefect, finite-size charge corrections, 12 runs: 2 to 3 s each on 4 vCPUs, summing to 26 s.", "Its runs, timed or not, include those on the perfect crystal, and the semilocal search for the defect's structures."]}}